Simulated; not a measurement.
{"formula": "CsPb2Br5", "space_group": "I4/mcm", "property": "the elastic constants, and the bulk, shear and Young's moduli", "method": {"name": "small strains, starting from the crystal as relaxed in BLYP", "program": "our DFT code", "run_in": "BLYP", "as_run": ["Our DFT code strained the relaxed crystal, in BLYP."], "by_quantity": ["bulk modulus: BLYP, Hill's mean"], "in_general": "The cell is strained slightly along each independent direction, its atoms are relaxed, and the elastic constants are read from the stresses, in the ground state's own method and magnetic order. The moduli are Hill's means for a dense polycrystal at 0 K. They say how a perfect crystal gives at first, and nothing of when it yields or breaks. Our DFT code, VASP or ABINIT gives the forces and stresses, and our own scripts fit the constants to them. Outside our DFT code they also relax the atoms, and they correct VASP's stress for its cutoff."}, "notes": ["Our DFT code strained the relaxed crystal, in BLYP."], "caution": "Some of these results are doubtful; see the notes after them.", "structure": {"cell": {"a": 8.919, "c": 16.772}, "sites": [["Cs", "4a", 0, 0, 0.25], ["Pb", "8h", 0.1807, 0.6807, 0], ["Br", "4c", 0, 0, 0], ["Br", "16l", 0.1561, 0.6561, 0.3778]], "relaxed_in": "BLYP", "starting_structure": "a calculated one from the Materials Project"}, "values": {"bulk_modulus_in_GPa": 7, "shear_modulus_in_GPa": 3, "Young's_modulus_in_GPa": 9}, "notes_on_the_results": {"notes": ["Elastic constants in GPa (atoms relaxed under strains of about 1%, x along a and y in the plane of a and b): C₁₁ = 12.9, C₁₂ = 11.1, C₁₃ = 2.9, C₃₃ = 10.0, C₄₄ = 3.2, C₆₆ = 9.0.", "A polycrystal, by Hill's mean: bulk modulus 7.3 GPa, shear modulus 3.4 GPa, Young's modulus 8.8 GPa, Poisson's ratio 0.30. The crystal is so anisotropic that the mean is only a rough guide, since Reuss's and Voigt's bounds put the shear modulus between 2.5 and 4.4 GPa."]}, "run_times": {"this_calculation": ["Our DFT code, BLYP relaxation in a fixed cell for the elastic constants, 3 runs (16 atoms, 32 k-points, 4 steps): 9 to 23 s each on 16 vCPUs, summing to 50 s.", "Our DFT code, BLYP relaxation in a fixed cell for the elastic constants, 2 runs (16 atoms, 32 k-points): 8 s (1 step) and 23 s (4 steps) on 4 vCPUs (AMD EPYC).", "Together these used 15 vCPU-minutes."]}}